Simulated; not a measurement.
{"formula": "Zr3ON", "space_group": "R-3", "property": "optical response and colour of a metal", "method": {"name": "r²SCAN", "program": "dft", "known_error": "In our tests on 21 metals, its reflectance near 633 nm missed the measured one by 4 percentage points in the median, but by 19 to 28 in copper, TiN and AuAl₂, and in an earlier test by 38 in VN."}, "notes": ["The spectrum is that of independent particles, without local fields or spin–orbit coupling. The free electrons' damping isn't calculated, but taken as 0.1 eV. The transitions between bands are smeared by 0.1 eV, and their lifetimes, which would smooth peaks and dips, are left out.", "A reflectance is a flat surface's at normal incidence, and the colour is that of its mirror reflection in daylight. They and ε are means over polarisations. The film is free-standing and has that mean ε, and the sunlight is AM1.5G. The sphere is far smaller than the wavelength, and a value for a range is a mean over photon energy.", "The lowest plasmon is taken as the first energy at which ε₁ rises through zero with an ε₂ under 2, or under 5 if that zero is sharp. The strongest peak of energy loss can lie far higher. Over 8 eV ε₁ often grazes zero, so the plasmon can be many eV wide, and another zero could have counted. Its energy hasn't been tested against measurement."], "structure": {"cell": {"a": 5.642, "c": 15.699}, "sites": [["Zr", "18f", 0.0034, 0.3406, 0.4183], ["O", "6c", 0, 0, 0.3386], ["N", "6c", 0, 0, 0.1629]], "relaxed_in": "r²SCAN", "starting_structure": "a calculated one from the Alexandria database"}, "values": {"unscreened_plasma_energy_of_free_electrons_eV": 2.97, "least_unscreened_plasma_energy_over_polarisations_eV": 2.61, "polarisation_of_plasmon_and_onset": "along c", "lowest_plasmon_eV": 14.3, "interband_onset_eV": null, "reflectance_percent": {"450 nm": 42, "550 nm": 45, "633 nm": 50, "650 nm": 51}, "permittivity_at_633_nm": {"ε1": 0.47, "ε2": 16}, "interband_ε2": {"0.5 eV": 21, "0.75 eV": 25, "1 eV": 28, "1.25 eV": 29, "1.5 eV": 23, "2 eV": 16, "3 eV": 12, "5 eV": 7.9}, "colour_CIELAB": {"L*": 73, "a*": 3, "b*": 4, "C*": 5}, "sunlight_absorbed_by_an_opaque_piece_percent": 49, "daylight_through_a_10_nm_film_percent": 32, "width_of_hyperbolic_range_eV": 0.0, "absorption_of_a_small_sphere_in_water_um2_per_um3": {"400 to 700 nm": 16, "700 to 1350 nm": 5.1}, "mean_interband_ε2_from_800_to_2500_nm": 26}, "ground_state": {"method": "r²SCAN", "program": "dft", "energy_above_hull_meV_per_atom": 38, "magnetic_order": "none"}, "notes_on_the_results": {"notes": ["The free electrons' plasma energy is 2.97 eV (2.6 across c and 3.6 along c). The plasmon is given for light polarised along c, where the crystal conducts best. That polarisation's ε₁ first rises through zero at 0.80 eV, but with an ε₂ of 32 that is too damped to count as a plasmon. The lowest zero that is sharp, or has little loss, is the plasmon at 14.30 eV.", "Up to 8 eV, the mean ε₂ of the transitions between bands has a local peak of 30 at 1.1 eV. For light polarised along c, the ε₂ of the transitions between bands is already over 1 at 0.3 eV, the lowest energy that is looked at, so no onset is given. A clear window, in which it stays under 1 just above the plasmon, is looked for only where the plasmon lies under 5 eV.", "At 633 nm, by axis, ε is 1.6 + 17i across c and −1.8 + 16i along c. Depending on the polarisation, it reflects 49% across c and 52% along c, a contrast of 3 points.", "The absorption of a small sphere of it in water has no strong, clear peak between 0.5 and 5 eV, but rises to 48 μm² per μm³ by 5 eV. The sphere's plasmon needs ε₁ near −3.5 and a small ε₂.", "From 1.26 eV to 2.22 eV, ε₁ is negative for one polarisation and positive for another, and that is the widest of several such stretches. But to count as hyperbolic it has to be larger in size than ε₂ in both, and no such range is 0.05 eV wide. Within that stretch it comes nearest at 1.40 eV, where ε is 8.3 + 23i across c and −7.3 + 28i along c."]}, "run_times": {"this_property": ["r²SCAN single point with independent-particle optics (10 atoms, 432 k-points, 75 empty bands): 34 min on 4 vCPUs (AMD EPYC)."]}}